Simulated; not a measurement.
{"film": "amorphous In–Ga–Zn oxide (In:Ga:Zn = 3:1:2)", "defect": "one added H", "method": "Plane-wave PAW DFT in VASP 6.6.1, with the potentials In_d, Ga_d_GW, Zn, O and H, at 450 eV, in a periodic amorphous cell of about 72 metal atoms, made self-consistent at the one k-point (¼, ¼, ¼). Each run begins with a rough one in PBEsol, which in a charged cell gives a BRMIX warning, as it starts from neutral atoms. Every run is a single point at a structure that r²SCAN relaxed in our DFT code, in a cell that a learned potential had quenched. A defect's structure is a minimum from a search about one site. It needn't be the lowest there, nor its charge the stable one. The cell has one defect for about 100 O, and a uniform background cancels any charge. Its O are matched to the perfect film's by the least movement, which also names any vacant site, and a distance from the defect is from the nearest of that site and its H. The O K edge is the absorption of X-rays by one O's 1s electron, in the dipole approximation, as the mean of three polarisations. The cell is made self-consistent, without spin, with a whole 1s electron or half of one taken from that O and from the cell, in the meta-GGA r²SCAN or LAK. With that density held, the empty levels are found at four special k-points. A line's energy is its level, plus the cost in total energy of the whole hole in the same functional, plus one constant for each method, which puts crystalline ZnO's highest peak at 537.6 eV, the median of seven published spectra, which span 1.1 eV. Lines are Gaussians, 1 eV wide at half height, and there are no vibrations or excitations of a second electron. Everything is for 528 to 548 eV. The edge is where the cross-section first reaches 0.25 Mb, the mean energy is weighted by it, and a peak is a maximum that stands out by 3% of the highest. An initial-state shift is the depth of r²SCAN's 1s level with no hole, less the mean in the perfect cell. For that, the levels of the half of the atoms that lie furthest from the defect are aligned with the perfect cell's. The O is the hydroxyl's, or at a vacancy the one within 4 Å whose level the vacancy changes most, up or down. It's compared with the O at the same site of the perfect film. A film's spectrum would be the mean over all its O. The initial-state shifts aren't corrected for the charged defect's periodic images or background. In, Ga and Zn count as bonded to O within 2.65, 2.35 and 2.5 Å, and to H within 2.45, 2.2 and 2.25, and H to O within 1.3.", "film's_making": "The film is modelled by 7 cubic, periodic and stoichiometric cells of 168 atoms, with no surface and no hydrogen of their own. A learned potential cooled each from a melt, at 10 K/ps from 1,900 to 700 K, at no pressure. 1 more of this film's cells was dropped for beginning to crystallise. r²SCAN relaxed the cells to zero pressure, though a cube keeps a shear stress of about 1 GPa, and aged them: it put a vacancy (neutral, and +2) or a proton at each O, or a hydride beside each metal atom, relaxed, undid that and relaxed again, and kept any form that was over 0.04 eV lower with no O–O or metal–metal bond. A wider search can still find lower ones. A sputtered or ALD film isn't made so, and its structure may differ.", "known_errors": "At three sites in r²SCAN with a whole hole, a 3×3×3 mesh in place of the four k-points changed the cross-section by 1% on average, and moved the edge and peaks by at most 0.1 eV, though a faint peak can come or go. No larger cell was tried, and no second code has repeated a spectrum.", "lab_check": "Six measured peaks of crystalline β-Ga₂O₃, In₂O₃ and Mg(OH)₂ were compared with our nearest ones. On the scale that we had fixed beforehand, from the highest peaks of ZnO and MgO, r²SCAN's with a whole hole were 1.0 eV off on average, or 30% of the peaks' spacing, which misses our bar of 15%. That matched different peaks of MgO, so after seeing the spectra we set the scale here on ZnO alone. On it the miss is 0.5 eV (15%) with a whole hole in either functional, which is no fresh test. Half a hole does as well on the oxides, but gives no separate first peak in the hydroxide. The heights weren't checked, and we found no measured spectrum of a film like these or of a defect.", "series": "O K edges: added H atoms in amorphous In–Ga–Zn oxide (In:Ga:Zn = 3:1:2)", "cell": {"name": "cell 4, site 103", "atoms_with_no_defect": "In36 Ga12 Zn24 O96", "side_Å": 12.93, "film's_density_g/cm³": 6.19}, "charge": "+1", "hydrogen_is": "a hydroxyl", "atoms_within_4_Å_of_the_defect_or_described_below,_by_their_numbers_in_this_cell,_xyz_in_Å": "H 168: 0.00 0.00 0.00; O 163: -0.92 0.17 0.25; O 127: -0.27 -0.81 -2.32; O 103: 0.63 2.13 -1.13; Zn 60: -1.64 -1.38 1.32; In 9: -1.00 2.30 0.40; Zn 70: 1.15 0.51 -2.34; O 108: 2.14 0.86 1.50; In 13: -2.13 -0.33 -1.73; O 147: 2.79 0.31 -1.36; O 106: 2.18 -2.35 0.68; O 159: -0.11 0.61 3.23; O 82: -2.76 -1.78 -0.18; O 118: -0.43 -2.31 2.40; Ga 44: 1.18 1.82 2.70; In 30: 2.85 2.01 -0.17; O 85: 0.22 3.11 1.80; Ga 36: 0.79 -3.28 1.44; O 100: -2.71 2.05 1.62; Zn 62: -2.08 0.90 3.00; In 22: 3.16 -0.89 1.97; Ga 42: 0.27 -1.16 3.66; O 76: -0.29 -3.85 0.06; In 28: 0.22 -2.79 -2.73", "about_this_form": ["The film doesn't go back once this defect is undone, so its changes include a lasting rearrangement."], "O": "atom 163", "is": "a hydroxyl's O", "neighbours_(and_how_many_O_each_metal_has)": "Zn at 2.02 Å (4 O), In at 2.13 Å (5 O), In at 2.38 Å (5 O); H at 0.970 Å", "from_the_defect_Å": 0.97, "in_the_perfect_film": "Zn at 1.96 Å (4 O), Zn at 2.06 Å (4 O), In at 2.11 Å (6 O), In at 2.13 Å (5 O)", "moved_from_there_Å": 0.42, "initial-state_shift_in_r²SCAN_eV": 1.31, "of_which_the_change_from_the_perfect_film_eV": 1.27, "absorption_in_the_perfect_film": {"cross-section_in_Mb_at_every_0.5_eV_from_528_eV": {"r²SCAN, whole hole": "0.00 0.00 0.00 0.00 0.00 0.02 0.05 0.13 0.24 0.40 0.68 1.02 1.20 1.18 1.03 0.84 0.62 0.48 0.43 0.45 0.54 0.61 0.63 0.66 0.66 0.58 0.51 0.46 0.42 0.41 0.43 0.41 0.39 0.42 0.45 0.47 0.47 0.41 0.39 0.39 0.39", "r²SCAN, half a hole": "0.00 0.00 0.00 0.00 0.02 0.05 0.10 0.18 0.26 0.40 0.62 0.86 1.17 1.37 1.24 1.01 0.78 0.60 0.55 0.59 0.64 0.67 0.72 0.77 0.78 0.73 0.67 0.57 0.52 0.52 0.49 0.46 0.47 0.51 0.55 0.56 0.50 0.45 0.44 0.44 0.45", "LAK, whole hole": "0.00 0.00 0.00 0.00 0.00 0.02 0.06 0.13 0.25 0.43 0.74 1.08 1.21 1.12 0.97 0.78 0.57 0.44 0.41 0.44 0.53 0.59 0.60 0.63 0.62 0.54 0.47 0.43 0.40 0.40 0.43 0.41 0.39 0.42 0.45 0.46 0.45 0.40 0.38 0.38 0.38"}, "peaks_in_eV_(and_Mb)": {"r²SCAN, whole hole": "534.1 (1.21), 539.7 (0.67), 545.7 (0.48)", "r²SCAN, half a hole": "534.5 (1.37), 539.8 (0.78), 545.3 (0.57)", "LAK, whole hole": "534.0 (1.21), 539.7 (0.63), 545.6 (0.47)"}, "edge_eV": {"r²SCAN, whole hole": 532.03, "r²SCAN, half a hole": 531.94, "LAK, whole hole": 531.99}, "mean_energy_eV": {"r²SCAN, whole hole": 538.76, "r²SCAN, half a hole": 538.9, "LAK, whole hole": 538.71}}, "absorption_with_the_defect": {"cross-section_in_Mb_at_every_0.5_eV_from_528_eV": {"r²SCAN, whole hole": "0.00 0.00 0.00 0.00 0.00 0.00 0.00 0.00 0.00 0.02 0.06 0.15 0.36 0.76 1.34 1.77 1.58 1.14 0.92 0.78 0.58 0.53 0.54 0.57 0.58 0.52 0.52 0.57 0.60 0.59 0.60 0.64 0.59 0.48 0.42 0.40 0.40 0.43 0.46 0.45 0.41", "r²SCAN, half a hole": "0.00 0.00 0.00 0.00 0.00 0.00 0.00 0.00 0.01 0.04 0.09 0.18 0.30 0.48 0.64 0.87 1.30 1.38 1.21 1.11 0.94 0.82 0.78 0.76 0.68 0.63 0.64 0.66 0.66 0.65 0.70 0.76 0.72 0.63 0.56 0.53 0.52 0.54 0.57 0.54 0.47", "LAK, whole hole": "0.00 0.00 0.00 0.00 0.00 0.00 0.00 0.00 0.00 0.02 0.06 0.15 0.39 0.91 1.53 1.76 1.40 1.04 0.87 0.75 0.57 0.49 0.51 0.54 0.56 0.52 0.50 0.56 0.59 0.58 0.58 0.62 0.58 0.47 0.41 0.40 0.39 0.41 0.44 0.44 0.40"}, "peaks_in_eV_(and_Mb)": {"r²SCAN, whole hole": "535.6 (1.79), 539.8 (0.59), 543.5 (0.64), 547.2 (0.46)", "r²SCAN, half a hole": "536.3 (1.41), 543.5 (0.76), 547.0 (0.57)", "LAK, whole hole": "535.4 (1.77), 540.0 (0.56), 543.6 (0.62)"}, "edge_eV": {"r²SCAN, whole hole": 533.78, "r²SCAN, half a hole": 533.82, "LAK, whole hole": 533.76}, "mean_energy_eV": {"r²SCAN, whole hole": 539.51, "r²SCAN, half a hole": 540.16, "LAK, whole hole": 539.43}}, "change_from_the_perfect_film_eV": {"edge": {"r²SCAN, whole hole": 1.75, "r²SCAN, half a hole": 1.87, "LAK, whole hole": 1.77}, "mean energy": {"r²SCAN, whole hole": 0.74, "r²SCAN, half a hole": 1.26, "LAK, whole hole": 0.72}}, "run_times": ["r²SCAN ground state, with core levels and field gradients, in VASP, 2 runs (168 to 169 atoms): 431 to 1,009 s each on 16 vCPUs (Intel Xeon).", "r²SCAN single point with a core hole, and its absorption at that density, in VASP, 2 runs (168 to 169 atoms): 1,560 to 2,225 s each on 16 vCPUs (AMD EPYC).", "r²SCAN single point with half a core hole, and its absorption at that density, in VASP, 2 runs (168 to 169 atoms): 1,436 to 3,410 s each on 16 vCPUs (Intel Xeon).", "LAK single point with a core hole, and its absorption at that density, in VASP, 2 runs (168 to 169 atoms): 2,119 to 2,392 s each on 16 vCPUs (AMD EPYC, Intel Xeon).", "LAK ground state, with core levels and field gradients, in VASP, 2 runs (168 to 169 atoms): 878 to 1,042 s each on 16 vCPUs (AMD EPYC, Intel Xeon)."]}